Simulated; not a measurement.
{"material": "amorphous Ba₀.₆Ga₀.₄O₁.₂ on 4H-SiC", "family": "amorphous insulators on GaN and silicon carbide", "design": {"channel": "4H-SiC", "host": "Ba", "guest": "Ga", "share": 0.4, "nitrogen": 0}, "what": "one periodic stack of amorphous Ba₀.₆Ga₀.₄O₁.₂ and 4H-SiC(0001), with two interfaces", "formula": "Ba27Ga18C120H24O66Si120", "method": "Quenched from the melt with the learned potential PET-MAD, and partly relaxed in r²SCAN with the channel's inner planes held. The barriers use this stack's line-up, HSE06 edges for the channel, and dielectric-dependent PBE0 edges for the vibrating glass. The channel is two mirrored halves, whose backs are capped with hydrogen and face each other across a gap.", "check_against_measurements": {"summary": "Barriers for holes were compared with 18 photoemission values from three groups, mostly of simple oxides on GaN. A change of insulator within one group's values was 0.63 eV off, against 1.03 eV for predicting no change, but among the metal oxides alone it was hardly better than predicting no change. Barriers for electrons failed the same check (1.6 eV off, no better than no change), and oxynitrides, the interface's own dipole and the other properties are unchecked.", "properties": {"barrier for holes": {"bar": "missed, with an error in a change of 0.63 eV, where 0.5 was allowed and predicting no change gives 1.03", "least_change_taken_as_resolved": "0.65 eV"}}, "failed": {"barrier for electrons": "an error in a change of 1.63 eV, against a bar of 0.50 and 1.60 for predicting no change"}}, "known_limit": "Against 12 measured cases on GaN and SiC, ten of this method's conduction edges were within about 0.8 eV, as often high as low. MgO's was about 3 eV too low, and that of an oxide of Al and Ti 1.5 eV too high. So a change in the barrier for electrons between insulators was no better than predicting none.", "caveats": ["By our own rule, a cell is partly crystallised if its cations' strongest Bragg peak is over half a perfect crystal's. Glassy ones have 0.15 to 0.4 of it, and some lie between.", "The hybrid's gaps of these glasses can miss those of real films by about 2 eV either way. Silica's is 9.9 eV against a measured 8.9 (Afanas'ev and Stesmans, 2000), and MgO's barriers on GaN are 2.3 eV for holes and 0.1 for electrons, against a measured 1.2 and 2.8 (Supardan and colleagues, 2019)."], "quench_ps": 13.8, "partly_crystallised": false, "strongest_bragg_peak_of_the_cations": 0.197, "barriers_ev": {"electrons": -0.95, "holes": 2.689}, "r2scan_gap_at_one_k_point_ev": 1.24, "largest_force_left_ev_angstrom": 0.15, "structure_from_learned_potential": {"lattice_angstrom": [[9.228, 5.328, 0.0], [-9.228, 5.328, 0.0], [0.0, 0.0, 50.551]], "sites_fractional": [["Si", 0.9937, 0.4978, 0.5422], ["Si", 0.1649, 0.8304, 0.5403], ["Si", 0.0032, 0.9998, 0.5442], ["Si", 0.1636, 0.3329, 0.5419], ["Si", 0.326, 0.66, 0.5417], ["Si", 0.3332, 0.1683, 0.5409], ["Si", 0.4946, 0.4982, 0.5425], ["Si", 0.6614, 0.8301, 0.5438], ["Si", 0.4979, 0.9984, 0.5424], ["Si", 0.6634, 0.3323, 0.5423], ["Si", 0.8288, 0.666, 0.5418], ["Si", 0.831, 0.1651, 0.5439], ["C", 0.1616, 0.6626, 0.529], ["C", 0.3325, 0.9999, 0.5291], ["C", 0.1651, 0.1667, 0.5299], ["C", 0.3306, 0.4973, 0.5292], ["C", 0.4955, 0.8306, 0.5304], ["C", 0.499, 0.3342, 0.5294], ["C", 0.6622, 0.6652, 0.5299], ["C", 0.8326, 0.9978, 0.5313], ["C", 0.6645, 0.1654, 0.5305], ["C", 0.8296, 0.499, 0.5296], ["C", 0.9974, 0.8319, 0.5299], ["C", 0.9962, 0.3321, 0.53], ["Si", 0.1656, 0.6655, 0.4921], ["Si", 0.3336, 0.0001, 0.492], ["Si", 0.1659, 0.1666, 0.4925], ["Si", 0.3331, 0.4995, 0.4922], ["Si", 0.4994, 0.8329, 0.4928], ["Si", 0.5, 0.3338, 0.4923], ["Si", 0.6657, 0.6666, 0.4926], ["Si", 0.8334, 0.9996, 0.4934], ["Si", 0.6664, 0.1664, 0.4928], ["Si", 0.8328, 0.4998, 0.4924], ["Si", 0.999, 0.8333, 0.4925], ["Si", 0.9991, 0.3329, 0.4927], ["C", 0.1667, 0.5, 0.48], ["C", 0.3333, 0.8333, 0.48], ["C", 0.1667, 1.0, 0.48], ["C", 0.3333, 0.3333, 0.48], ["C", 0.5, 0.6667, 0.48], ["C", 0.5, 0.1667, 0.48], ["C", 0.6667, 0.5, 0.48], ["C", 0.8333, 0.8333, 0.48], ["C", 0.6667, 1.0, 0.48], ["C", 0.8333, 0.3333, 0.48], ["C", 0.0, 0.6667, 0.48], ["C", 0.0, 0.1667, 0.48], ["Si", 0.1667, 0.5, 0.4425], ["Si", 0.3333, 0.8333, 0.4425], ["Si", 0.1667, 1.0, 0.4425], ["Si", 0.3333, 0.3333, 0.4425], ["Si", 0.5, 0.6667, 0.4425], ["Si", 0.5, 0.1667, 0.4425], ["Si", 0.6667, 0.5, 0.4425], ["Si", 0.8333, 0.8333, 0.4425], ["Si", 0.6667, 1.0, 0.4425], ["Si", 0.8333, 0.3333, 0.4425], ["Si", 0.0, 0.6667, 0.4425], ["Si", 0.0, 0.1667, 0.4425], ["C", 0.1667, 0.6667, 0.43], ["C", 0.3333, 0.0, 0.43], ["C", 0.1667, 0.1667, 0.43], ["C", 0.3333, 0.5, 0.43], ["C", 0.5, 0.8333, 0.43], ["C", 0.5, 0.3333, 0.43], ["C", 0.6667, 0.6667, 0.43], ["C", 0.8333, 0.0, 0.43], ["C", 0.6667, 0.1667, 0.43], ["C", 0.8333, 0.5, 0.43], ["C", 0.0, 0.8333, 0.43], ["C", 0.0, 0.3333, 0.43], ["Si", 0.1667, 0.6667, 0.3927], ["Si", 0.3333, 0.0, 0.3927], ["Si", 0.1667, 0.1667, 0.3927], ["Si", 0.3333, 0.5, 0.3927], ["Si", 0.5, 0.8333, 0.3927], ["Si", 0.5, 0.3333, 0.3927], ["Si", 0.6667, 0.6667, 0.3927], ["Si", 0.8333, 0.0, 0.3927], ["Si", 0.6667, 0.1667, 0.3927], ["Si", 0.8333, 0.5, 0.3927], ["Si", 0.0, 0.8333, 0.3927], ["Si", 0.0, 0.3333, 0.3927], ["C", 1.0, 0.5, 0.3803], ["C", 0.1667, 0.8333, 0.3803], ["C", 0.0, 0.0, 0.3803], ["C", 0.1667, 0.3333, 0.3803], ["C", 0.3333, 0.6667, 0.3803], ["C", 0.3333, 0.1667, 0.3803], ["C", 0.5, 0.5, 0.3803], ["C", 0.6667, 0.8333, 0.3803], ["C", 0.5, 1.0, 0.3803], ["C", 0.6667, 0.3333, 0.3803], ["C", 0.8333, 0.6667, 0.3803], ["C", 0.8333, 0.1667, 0.3803], ["Si", 1.0, 0.5, 0.3429], ["Si", 0.1667, 0.8333, 0.3429], ["Si", 0.0, 0.0, 0.3429], ["Si", 0.1667, 0.3333, 0.3429], ["Si", 0.3333, 0.6667, 0.3429], ["Si", 0.3333, 0.1667, 0.3429], ["Si", 0.5, 0.5, 0.3429], ["Si", 0.6667, 0.8333, 0.3429], ["Si", 0.5, 1.0, 0.3429], ["Si", 0.6667, 0.3333, 0.3429], ["Si", 0.8333, 0.6667, 0.3429], ["Si", 0.8333, 0.1667, 0.3429], ["C", 0.1667, 0.6667, 0.3304], ["C", 0.3333, 0.0, 0.3304], ["C", 0.1667, 0.1667, 0.3304], ["C", 0.3333, 0.5, 0.3304], ["C", 0.5, 0.8333, 0.3304], ["C", 0.5, 0.3333, 0.3304], ["C", 0.6667, 0.6667, 0.3304], ["C", 0.8333, 0.0, 0.3304], ["C", 0.6667, 0.1667, 0.3304], ["C", 0.8333, 0.5, 0.3304], ["C", 0.0, 0.8333, 0.3304], ["C", 0.0, 0.3333, 0.3304], ["H", 0.1667, 0.6667, 0.3092], ["H", 0.3333, 0.0, 0.3092], ["H", 0.1667, 0.1667, 0.3092], ["H", 0.3333, 0.5, 0.3092], ["H", 0.5, 0.8333, 0.3092], ["H", 0.5, 0.3333, 0.3092], ["H", 0.6667, 0.6667, 0.3092], ["H", 0.8333, 0.0, 0.3092], ["H", 0.6667, 0.1667, 0.3092], ["H", 0.8333, 0.5, 0.3092], ["H", 0.0, 0.8333, 0.3092], ["H", 0.0, 0.3333, 0.3092], ["Si", 0.0019, 0.5, 0.0005], ["Si", 0.1664, 0.8314, 0.9979], ["Si", 0.0029, 0.9997, 0.9998], ["Si", 0.1678, 0.3315, 0.9996], ["Si", 0.3362, 0.668, 0.0005], ["Si", 0.3347, 0.1656, 0.9988], ["Si", 0.499, 0.4987, 0.0012], ["Si", 0.6669, 0.8354, 0.0018], ["Si", 0.5052, 0.005, 0.9981], ["Si", 0.6702, 0.335, 0.0009], ["Si", 0.8313, 0.6682, 0.9989], ["Si", 0.8361, 0.1701, 0.0013], ["C", 0.1684, 0.6673, 0.0122], ["C", 0.3344, 0.9994, 0.011], ["C", 0.169, 0.1665, 0.0117], ["C", 0.3326, 0.4992, 0.0127], ["C", 0.5003, 0.8361, 0.0123], ["C", 0.5005, 0.3319, 0.0127], ["C", 0.6654, 0.6669, 0.0128], ["C", 0.8364, 0.0018, 0.013], ["C", 0.669, 0.1683, 0.0128], ["C", 0.836, 0.5028, 0.0122], ["C", 0.0008, 0.8328, 0.0117], ["C", 0.0032, 0.3345, 0.0129], ["Si", 0.1669, 0.6672, 0.0496], ["Si", 0.3334, 0.9998, 0.0489], ["Si", 0.1672, 0.1666, 0.0495], ["Si", 0.3328, 0.4998, 0.0499], ["Si", 0.4996, 0.834, 0.0497], ["Si", 0.4997, 0.3326, 0.0499], ["Si", 0.6666, 0.6666, 0.05], ["Si", 0.8342, 0.0003, 0.0501], ["Si", 0.6666, 0.1666, 0.0499], ["Si", 0.834, 0.5008, 0.0496], ["Si", 0.0003, 0.8332, 0.0493], ["Si", 0.0008, 0.3337, 0.05], ["C", 0.1667, 0.5, 0.0622], ["C", 0.3333, 0.8333, 0.0622], ["C", 0.1667, 1.0, 0.0622], ["C", 0.3333, 0.3333, 0.0622], ["C", 0.5, 0.6667, 0.0622], ["C", 0.5, 0.1667, 0.0622], ["C", 0.6667, 0.5, 0.0622], ["C", 0.8333, 0.8333, 0.0622], ["C", 0.6667, 1.0, 0.0622], ["C", 0.8333, 0.3333, 0.0622], ["C", 0.0, 0.6667, 0.0622], ["C", 0.0, 0.1667, 0.0622], ["Si", 0.1667, 0.5, 0.0996], ["Si", 0.3333, 0.8333, 0.0996], ["Si", 0.1667, 1.0, 0.0996], ["Si", 0.3333, 0.3333, 0.0996], ["Si", 0.5, 0.6667, 0.0996], ["Si", 0.5, 0.1667, 0.0996], ["Si", 0.6667, 0.5, 0.0996], ["Si", 0.8333, 0.8333, 0.0996], ["Si", 0.6667, 1.0, 0.0996], ["Si", 0.8333, 0.3333, 0.0996], ["Si", 0.0, 0.6667, 0.0996], ["Si", 0.0, 0.1667, 0.0996], ["C", 0.1667, 0.6667, 0.1121], ["C", 0.3333, 0.0, 0.1121], ["C", 0.1667, 0.1667, 0.1121], ["C", 0.3333, 0.5, 0.1121], ["C", 0.5, 0.8333, 0.1121], ["C", 0.5, 0.3333, 0.1121], ["C", 0.6667, 0.6667, 0.1121], ["C", 0.8333, 0.0, 0.1121], ["C", 0.6667, 0.1667, 0.1121], ["C", 0.8333, 0.5, 0.1121], ["C", 0.0, 0.8333, 0.1121], ["C", 0.0, 0.3333, 0.1121], ["Si", 0.1667, 0.6667, 0.1494], ["Si", 0.3333, 0.0, 0.1494], ["Si", 0.1667, 0.1667, 0.1494], ["Si", 0.3333, 0.5, 0.1494], ["Si", 0.5, 0.8333, 0.1494], ["Si", 0.5, 0.3333, 0.1494], ["Si", 0.6667, 0.6667, 0.1494], ["Si", 0.8333, 0.0, 0.1494], ["Si", 0.6667, 0.1667, 0.1494], ["Si", 0.8333, 0.5, 0.1494], ["Si", 0.0, 0.8333, 0.1494], ["Si", 0.0, 0.3333, 0.1494], ["C", 1.0, 0.5, 0.1618], ["C", 0.1667, 0.8333, 0.1618], ["C", 0.0, 0.0, 0.1618], ["C", 0.1667, 0.3333, 0.1618], ["C", 0.3333, 0.6667, 0.1618], ["C", 0.3333, 0.1667, 0.1618], ["C", 0.5, 0.5, 0.1618], ["C", 0.6667, 0.8333, 0.1618], ["C", 0.5, 1.0, 0.1618], ["C", 0.6667, 0.3333, 0.1618], ["C", 0.8333, 0.6667, 0.1618], ["C", 0.8333, 0.1667, 0.1618], ["Si", 1.0, 0.5, 0.1992], ["Si", 0.1667, 0.8333, 0.1992], ["Si", 0.0, 0.0, 0.1992], ["Si", 0.1667, 0.3333, 0.1992], ["Si", 0.3333, 0.6667, 0.1992], ["Si", 0.3333, 0.1667, 0.1992], ["Si", 0.5, 0.5, 0.1992], ["Si", 0.6667, 0.8333, 0.1992], ["Si", 0.5, 1.0, 0.1992], ["Si", 0.6667, 0.3333, 0.1992], ["Si", 0.8333, 0.6667, 0.1992], ["Si", 0.8333, 0.1667, 0.1992], ["C", 0.1667, 0.6667, 0.2117], ["C", 0.3333, 0.0, 0.2117], ["C", 0.1667, 0.1667, 0.2117], ["C", 0.3333, 0.5, 0.2117], ["C", 0.5, 0.8333, 0.2117], ["C", 0.5, 0.3333, 0.2117], ["C", 0.6667, 0.6667, 0.2117], ["C", 0.8333, 0.0, 0.2117], ["C", 0.6667, 0.1667, 0.2117], ["C", 0.8333, 0.5, 0.2117], ["C", 0.0, 0.8333, 0.2117], ["C", 0.0, 0.3333, 0.2117], ["H", 0.1667, 0.6667, 0.2329], ["H", 0.3333, 0.0, 0.2329], ["H", 0.1667, 0.1667, 0.2329], ["H", 0.3333, 0.5, 0.2329], ["H", 0.5, 0.8333, 0.2329], ["H", 0.5, 0.3333, 0.2329], ["H", 0.6667, 0.6667, 0.2329], ["H", 0.8333, 0.0, 0.2329], ["H", 0.6667, 0.1667, 0.2329], ["H", 0.8333, 0.5, 0.2329], ["H", 0.0, 0.8333, 0.2329], ["H", 0.0, 0.3333, 0.2329], ["O", 0.7184, 0.1758, 0.8752], ["Ba", 0.679, 0.6287, 0.8056], ["O", 0.8267, 0.1665, 0.5759], ["O", 0.4815, 0.6923, 0.896], ["Ga", 0.8473, 0.3885, 0.6909], ["O", 0.6759, 0.8523, 0.7934], ["Ga", 0.5469, 0.1198, 0.8589], ["O", 0.3051, 0.6369, 0.5734], ["O", 0.6309, 0.5595, 0.7546], ["O", 0.8278, 0.0065, 0.9203], ["O", 0.7949, 0.6992, 0.8651], ["Ba", 0.9126, 0.545, 0.7584], ["O", 0.3435, 0.5031, 0.8015], ["O", 0.2156, 0.6497, 0.8672], ["Ga", 0.2874, 0.5624, 0.8905], ["Ba", 0.6813, 0.9666, 0.6865], ["O", 0.8181, 0.6583, 0.5744], ["O", 0.2854, 0.545, 0.6656], ["O", 0.4929, 0.4917, 0.5752], ["Ba", 0.8328, 0.9879, 0.6057], ["O", 0.2794, 0.9824, 0.622], ["O", 0.336, 0.1048, 0.7161], ["O", 0.6659, 0.2978, 0.7875], ["Ba", 0.9645, 0.6442, 0.9332], ["O", 0.4164, 0.8888, 0.7023], ["O", 0.339, 0.1662, 0.5734], ["Ba", 0.7717, 0.2818, 0.6154], ["Ba", 0.5467, 0.4694, 0.8766], ["Ga", 0.174, 0.4971, 0.9535], ["O", 0.1674, 0.3346, 0.9667], ["Ga", 0.9999, 0.2596, 0.7337], ["O", 0.1071, 0.8196, 0.8436], ["Ba", 0.7841, 0.1286, 0.7986], ["Ba", 0.9523, 0.7346, 0.6864], ["O", 0.1084, 0.7635, 0.7236], ["Ba", 0.7167, 0.2121, 0.9282], ["Ga", 0.5073, 0.3354, 0.9537], ["O", 0.176, 0.6239, 0.6194], ["Ga", 0.6539, 0.5004, 0.5898], ["Ba", 0.7256, 0.9337, 0.8747], ["O", 0.3361, 0.6598, 0.9677], ["Ga", 0.2764, 0.2276, 0.7005], ["O", 0.8185, 0.6685, 0.9672], ["Ba", 0.1296, 0.1304, 0.9183], ["Ga", 0.9843, 0.8457, 0.8675], ["O", 0.3417, 0.1763, 0.9659], ["Ba", 0.1986, 0.2406, 0.8393], ["O", 0.4865, 0.9978, 0.5753], ["O", 0.9662, 0.51, 0.6636], ["O", 0.0092, 0.493, 0.9679], ["Ba", 0.0088, 0.7197, 0.61], ["O", 0.1634, 0.3406, 0.5743], ["O", 0.0217, 0.0026, 0.5762], ["O", 0.1675, 0.5471, 0.9197], ["Ga", 0.8358, 0.0068, 0.9556], ["Ba", 0.2225, 0.2208, 0.6122], ["Ba", 0.8059, 0.8606, 0.7506], ["O", 0.1273, 0.3861, 0.7594], ["O", 0.4933, 0.4871, 0.9688], ["Ba", 0.4329, 0.073, 0.6643], ["O", 0.0078, 0.0272, 0.8686], ["O", 0.9984, 0.0058, 0.9671], ["O", 0.5232, 0.0414, 0.824], ["Ga", 0.3247, 0.0016, 0.5875], ["O", 0.7687, 0.4946, 0.7085], ["O", 0.682, 0.4993, 0.6249], ["Ba", 0.5987, 0.174, 0.7386], ["O", 0.6732, 0.8495, 0.9694], ["Ga", 0.1201, 0.4948, 0.6475], ["O", 0.6472, 0.9993, 0.6402], ["Ba", 0.2628, 0.5993, 0.7123], ["O", 0.3311, 0.1704, 0.7999], ["O", 0.5276, 0.276, 0.8452], ["O", 0.6921, 0.2128, 0.6862], ["Ga", 0.1532, 0.454, 0.7943], ["Ba", 0.1636, 0.8903, 0.7938], ["Ga", 0.6264, 0.544, 0.719], ["O", 0.8204, 0.1198, 0.7453], ["O", 0.4056, 0.9809, 0.8806], ["Ba", 0.4188, 0.786, 0.7985], ["O", 0.6678, 0.3368, 0.9684], ["Ba", 0.5009, 0.5047, 0.6602], ["O", 0.1762, 0.835, 0.5725], ["Ga", 0.5095, 0.2032, 0.8099], ["O", 0.5196, 0.0162, 0.9662], ["O", 0.3074, 0.2317, 0.6648], ["Ga", 0.2299, 0.8296, 0.871], ["Ga", 0.2963, 0.9152, 0.7262], ["O", 0.3796, 0.9339, 0.7591], ["O", 0.6485, 0.8238, 0.5758], ["O", 0.106, 0.186, 0.7173], ["Ba", 0.3525, 0.3416, 0.7628], ["O", 0.1011, 0.8378, 0.8965], ["O", 0.1143, 0.6049, 0.7966], ["Ba", 0.3549, 0.8581, 0.9325], ["O", 0.6625, 0.343, 0.5748], ["O", 0.9101, 0.7554, 0.7813], ["Ba", 0.9773, 0.5079, 0.8425], ["O", 0.5665, 0.3761, 0.9199], ["Ga", 0.1386, 0.4838, 0.5918], ["Ba", 0.6234, 0.6735, 0.9342], ["O", 0.9821, 0.4015, 0.7153], ["O", 0.2652, 0.3829, 0.883], ["O", 0.6952, 0.7149, 0.6994], ["O", 0.0264, 0.3181, 0.8185], ["O", 0.1611, 0.8212, 0.9659], ["O", 0.0533, 0.343, 0.6229], ["Ba", 0.4482, 0.7972, 0.6109], ["O", 0.4288, 0.421, 0.7104], ["O", 0.99, 0.498, 0.5751], ["O", 0.8397, 0.1691, 0.9687]]}, "structure_after_r2scan": {"lattice_angstrom": [[9.228, 5.328, 0.0], [-9.228, 5.328, 0.0], [0.0, 0.0, 50.551]], "sites_fractional": [["Si", 0.9942, 0.4974, 0.542], ["Si", 0.1657, 0.83, 0.5402], ["Si", 0.0044, 0.9992, 0.544], ["Si", 0.1643, 0.3322, 0.5417], ["Si", 0.3265, 0.6596, 0.5415], ["Si", 0.3338, 0.1672, 0.5408], ["Si", 0.4951, 0.4976, 0.5423], ["Si", 0.6626, 0.8296, 0.5437], ["Si", 0.4988, 0.9977, 0.5422], ["Si", 0.6638, 0.3318, 0.5419], ["Si", 0.83, 0.6658, 0.5415], ["Si", 0.8315, 0.1649, 0.5434], ["C", 0.1621, 0.6623, 0.529], ["C", 0.3331, 0.9992, 0.5291], ["C", 0.1661, 0.1663, 0.53], ["C", 0.3311, 0.497, 0.5292], ["C", 0.4963, 0.83, 0.5305], ["C", 0.499, 0.3334, 0.5294], ["C", 0.6629, 0.6647, 0.53], ["C", 0.8334, 0.9976, 0.5314], ["C", 0.665, 0.165, 0.5304], ["C", 0.8303, 0.4987, 0.5296], ["C", 0.9984, 0.8315, 0.5299], ["C", 0.997, 0.3318, 0.53], ["Si", 0.1656, 0.6655, 0.492], ["Si", 0.3337, 1.0, 0.492], ["Si", 0.1661, 0.1666, 0.4925], ["Si", 0.3333, 0.4994, 0.4922], ["Si", 0.4995, 0.8327, 0.4927], ["Si", 0.4999, 0.3336, 0.4922], ["Si", 0.6658, 0.6664, 0.4926], ["Si", 0.8336, 0.9995, 0.4933], ["Si", 0.6664, 0.1663, 0.4927], ["Si", 0.833, 0.4997, 0.4923], ["Si", 0.9992, 0.8331, 0.4924], ["Si", 0.9993, 0.3329, 0.4926], ["C", 0.1667, 0.5, 0.48], ["C", 0.3333, 0.8333, 0.48], ["C", 0.1667, 1.0, 0.48], ["C", 0.3333, 0.3333, 0.48], ["C", 0.5, 0.6667, 0.48], ["C", 0.5, 0.1667, 0.48], ["C", 0.6667, 0.5, 0.48], ["C", 0.8333, 0.8333, 0.48], ["C", 0.6667, 1.0, 0.48], ["C", 0.8333, 0.3333, 0.48], ["C", 0.0, 0.6667, 0.48], ["C", 0.0, 0.1667, 0.48], ["Si", 0.1667, 0.5, 0.4425], ["Si", 0.3333, 0.8333, 0.4425], ["Si", 0.1667, 1.0, 0.4425], ["Si", 0.3333, 0.3333, 0.4425], ["Si", 0.5, 0.6667, 0.4425], ["Si", 0.5, 0.1667, 0.4425], ["Si", 0.6667, 0.5, 0.4425], ["Si", 0.8333, 0.8333, 0.4425], ["Si", 0.6667, 1.0, 0.4425], ["Si", 0.8333, 0.3333, 0.4425], ["Si", 0.0, 0.6667, 0.4425], ["Si", 0.0, 0.1667, 0.4425], ["C", 0.1667, 0.6667, 0.43], ["C", 0.3333, 0.0, 0.43], ["C", 0.1667, 0.1667, 0.43], ["C", 0.3333, 0.5, 0.43], ["C", 0.5, 0.8333, 0.43], ["C", 0.5, 0.3333, 0.43], ["C", 0.6667, 0.6667, 0.43], ["C", 0.8333, 0.0, 0.43], ["C", 0.6667, 0.1667, 0.43], ["C", 0.8333, 0.5, 0.43], ["C", 0.0, 0.8333, 0.43], ["C", 0.0, 0.3333, 0.43], ["Si", 0.1667, 0.6667, 0.3927], ["Si", 0.3333, 0.0, 0.3927], ["Si", 0.1667, 0.1667, 0.3927], ["Si", 0.3333, 0.5, 0.3927], ["Si", 0.5, 0.8333, 0.3927], ["Si", 0.5, 0.3333, 0.3927], ["Si", 0.6667, 0.6667, 0.3927], ["Si", 0.8333, 0.0, 0.3927], ["Si", 0.6667, 0.1667, 0.3927], ["Si", 0.8333, 0.5, 0.3927], ["Si", 0.0, 0.8333, 0.3927], ["Si", 0.0, 0.3333, 0.3927], ["C", 1.0, 0.5, 0.3803], ["C", 0.1667, 0.8333, 0.3803], ["C", 0.0, 0.0, 0.3803], ["C", 0.1667, 0.3333, 0.3803], ["C", 0.3333, 0.6667, 0.3803], ["C", 0.3333, 0.1667, 0.3803], ["C", 0.5, 0.5, 0.3803], ["C", 0.6667, 0.8333, 0.3803], ["C", 0.5, 1.0, 0.3803], ["C", 0.6667, 0.3333, 0.3803], ["C", 0.8333, 0.6667, 0.3803], ["C", 0.8333, 0.1667, 0.3803], ["Si", 1.0, 0.5, 0.3429], ["Si", 0.1667, 0.8333, 0.3429], ["Si", 0.0, 0.0, 0.3429], ["Si", 0.1667, 0.3333, 0.3429], ["Si", 0.3333, 0.6667, 0.3429], ["Si", 0.3333, 0.1667, 0.3429], ["Si", 0.5, 0.5, 0.3429], ["Si", 0.6667, 0.8333, 0.3429], ["Si", 0.5, 1.0, 0.3429], ["Si", 0.6667, 0.3333, 0.3429], ["Si", 0.8333, 0.6667, 0.3429], ["Si", 0.8333, 0.1667, 0.3429], ["C", 0.1667, 0.6667, 0.3304], ["C", 0.3333, 0.0, 0.3304], ["C", 0.1667, 0.1667, 0.3304], ["C", 0.3333, 0.5, 0.3304], ["C", 0.5, 0.8333, 0.3304], ["C", 0.5, 0.3333, 0.3304], ["C", 0.6667, 0.6667, 0.3304], ["C", 0.8333, 0.0, 0.3304], ["C", 0.6667, 0.1667, 0.3304], ["C", 0.8333, 0.5, 0.3304], ["C", 0.0, 0.8333, 0.3304], ["C", 0.0, 0.3333, 0.3304], ["H", 0.1667, 0.6667, 0.3092], ["H", 0.3333, 0.0, 0.3092], ["H", 0.1667, 0.1667, 0.3092], ["H", 0.3333, 0.5, 0.3092], ["H", 0.5, 0.8333, 0.3092], ["H", 0.5, 0.3333, 0.3092], ["H", 0.6667, 0.6667, 0.3092], ["H", 0.8333, 0.0, 0.3092], ["H", 0.6667, 0.1667, 0.3092], ["H", 0.8333, 0.5, 0.3092], ["H", 0.0, 0.8333, 0.3092], ["H", 0.0, 0.3333, 0.3092], ["Si", 0.0033, 0.5012, 1.0], ["Si", 0.1689, 0.8337, 0.9981], ["Si", 0.0022, 0.0001, 0.0], ["Si", 0.1683, 0.3328, 0.9996], ["Si", 0.3367, 0.6687, 0.0007], ["Si", 0.3349, 0.1665, 0.9993], ["Si", 0.5, 0.5003, 0.001], ["Si", 0.6664, 0.8355, 0.0018], ["Si", 0.5059, 0.0067, 0.9987], ["Si", 0.671, 0.3361, 0.0009], ["Si", 0.8338, 0.6689, 0.999], ["Si", 0.8362, 0.1719, 0.0015], ["C", 0.1689, 0.6682, 0.0121], ["C", 0.3353, 0.001, 0.0113], ["C", 0.1687, 0.1672, 0.0117], ["C", 0.3336, 0.5, 0.0126], ["C", 0.5006, 0.8367, 0.0124], ["C", 0.5014, 0.3336, 0.0125], ["C", 0.6669, 0.6677, 0.0125], ["C", 0.836, 0.0024, 0.0129], ["C", 0.6696, 0.17, 0.013], ["C", 0.8372, 0.5032, 0.0119], ["C", 0.0022, 0.8342, 0.0116], ["C", 0.004, 0.3358, 0.0127], ["Si", 0.1669, 0.6671, 0.0495], ["Si", 0.3335, 0.9999, 0.0491], ["Si", 0.1671, 0.1666, 0.0495], ["Si", 0.333, 0.4997, 0.0499], ["Si", 0.4995, 0.834, 0.0498], ["Si", 0.4999, 0.3328, 0.0498], ["Si", 0.6667, 0.6666, 0.0498], ["Si", 0.834, 0.0003, 0.0501], ["Si", 0.6667, 0.167, 0.05], ["Si", 0.8344, 0.5008, 0.0496], ["Si", 0.0006, 0.8333, 0.0493], ["Si", 0.0009, 0.334, 0.0499], ["C", 0.1667, 0.5, 0.0622], ["C", 0.3333, 0.8333, 0.0622], ["C", 0.1667, 1.0, 0.0622], ["C", 0.3333, 0.3333, 0.0622], ["C", 0.5, 0.6667, 0.0622], ["C", 0.5, 0.1667, 0.0622], ["C", 0.6667, 0.5, 0.0622], ["C", 0.8333, 0.8333, 0.0622], ["C", 0.6667, 1.0, 0.0622], ["C", 0.8333, 0.3333, 0.0622], ["C", 0.0, 0.6667, 0.0622], ["C", 0.0, 0.1667, 0.0622], ["Si", 0.1667, 0.5, 0.0996], ["Si", 0.3333, 0.8333, 0.0996], ["Si", 0.1667, 1.0, 0.0996], ["Si", 0.3333, 0.3333, 0.0996], ["Si", 0.5, 0.6667, 0.0996], ["Si", 0.5, 0.1667, 0.0996], ["Si", 0.6667, 0.5, 0.0996], ["Si", 0.8333, 0.8333, 0.0996], ["Si", 0.6667, 1.0, 0.0996], ["Si", 0.8333, 0.3333, 0.0996], ["Si", 0.0, 0.6667, 0.0996], ["Si", 0.0, 0.1667, 0.0996], ["C", 0.1667, 0.6667, 0.1121], ["C", 0.3333, 0.0, 0.1121], ["C", 0.1667, 0.1667, 0.1121], ["C", 0.3333, 0.5, 0.1121], ["C", 0.5, 0.8333, 0.1121], ["C", 0.5, 0.3333, 0.1121], ["C", 0.6667, 0.6667, 0.1121], ["C", 0.8333, 0.0, 0.1121], ["C", 0.6667, 0.1667, 0.1121], ["C", 0.8333, 0.5, 0.1121], ["C", 0.0, 0.8333, 0.1121], ["C", 0.0, 0.3333, 0.1121], ["Si", 0.1667, 0.6667, 0.1494], ["Si", 0.3333, 0.0, 0.1494], ["Si", 0.1667, 0.1667, 0.1494], ["Si", 0.3333, 0.5, 0.1494], ["Si", 0.5, 0.8333, 0.1494], ["Si", 0.5, 0.3333, 0.1494], ["Si", 0.6667, 0.6667, 0.1494], ["Si", 0.8333, 0.0, 0.1494], ["Si", 0.6667, 0.1667, 0.1494], ["Si", 0.8333, 0.5, 0.1494], ["Si", 0.0, 0.8333, 0.1494], ["Si", 0.0, 0.3333, 0.1494], ["C", 1.0, 0.5, 0.1618], ["C", 0.1667, 0.8333, 0.1618], ["C", 0.0, 0.0, 0.1618], ["C", 0.1667, 0.3333, 0.1618], ["C", 0.3333, 0.6667, 0.1618], ["C", 0.3333, 0.1667, 0.1618], ["C", 0.5, 0.5, 0.1618], ["C", 0.6667, 0.8333, 0.1618], ["C", 0.5, 1.0, 0.1618], ["C", 0.6667, 0.3333, 0.1618], ["C", 0.8333, 0.6667, 0.1618], ["C", 0.8333, 0.1667, 0.1618], ["Si", 1.0, 0.5, 0.1992], ["Si", 0.1667, 0.8333, 0.1992], ["Si", 0.0, 0.0, 0.1992], ["Si", 0.1667, 0.3333, 0.1992], ["Si", 0.3333, 0.6667, 0.1992], ["Si", 0.3333, 0.1667, 0.1992], ["Si", 0.5, 0.5, 0.1992], ["Si", 0.6667, 0.8333, 0.1992], ["Si", 0.5, 1.0, 0.1992], ["Si", 0.6667, 0.3333, 0.1992], ["Si", 0.8333, 0.6667, 0.1992], ["Si", 0.8333, 0.1667, 0.1992], ["C", 0.1667, 0.6667, 0.2117], ["C", 0.3333, 0.0, 0.2117], ["C", 0.1667, 0.1667, 0.2117], ["C", 0.3333, 0.5, 0.2117], ["C", 0.5, 0.8333, 0.2117], ["C", 0.5, 0.3333, 0.2117], ["C", 0.6667, 0.6667, 0.2117], ["C", 0.8333, 0.0, 0.2117], ["C", 0.6667, 0.1667, 0.2117], ["C", 0.8333, 0.5, 0.2117], ["C", 0.0, 0.8333, 0.2117], ["C", 0.0, 0.3333, 0.2117], ["H", 0.1667, 0.6667, 0.2329], ["H", 0.3333, 0.0, 0.2329], ["H", 0.1667, 0.1667, 0.2329], ["H", 0.3333, 0.5, 0.2329], ["H", 0.5, 0.8333, 0.2329], ["H", 0.5, 0.3333, 0.2329], ["H", 0.6667, 0.6667, 0.2329], ["H", 0.8333, 0.0, 0.2329], ["H", 0.6667, 0.1667, 0.2329], ["H", 0.8333, 0.5, 0.2329], ["H", 0.0, 0.8333, 0.2329], ["H", 0.0, 0.3333, 0.2329], ["O", 0.7748, 0.2242, 0.8718], ["Ba", 0.6872, 0.5951, 0.8031], ["O", 0.8274, 0.167, 0.5755], ["O", 0.515, 0.7064, 0.8945], ["Ga", 0.8612, 0.3733, 0.6931], ["O", 0.7046, 0.8465, 0.797], ["Ga", 0.5931, 0.1506, 0.8584], ["O", 0.3041, 0.6356, 0.5734], ["O", 0.6291, 0.5637, 0.7546], ["O", 0.8142, 0.0142, 0.9212], ["O", 0.8413, 0.7135, 0.881], ["Ba", 0.956, 0.5281, 0.7606], ["O", 0.376, 0.4997, 0.8015], ["O", 0.2574, 0.6903, 0.868], ["Ga", 0.3203, 0.588, 0.8898], ["Ba", 0.7004, 0.9547, 0.6865], ["O", 0.8211, 0.6593, 0.5743], ["O", 0.2933, 0.5291, 0.6645], ["O", 0.4931, 0.4911, 0.5753], ["Ba", 0.8399, 0.993, 0.6049], ["O", 0.2874, 0.9797, 0.6224], ["O", 0.3438, 0.0731, 0.7161], ["O", 0.6867, 0.3009, 0.7859], ["Ba", 0.9823, 0.661, 0.9331], ["O", 0.4412, 0.8693, 0.7044], ["O", 0.3412, 0.1638, 0.5735], ["Ba", 0.7752, 0.2837, 0.6135], ["Ba", 0.5726, 0.4871, 0.8769], ["Ga", 0.1787, 0.5004, 0.9532], ["O", 0.1691, 0.3358, 0.9664], ["Ga", 0.0206, 0.2472, 0.7357], ["O", 0.159, 0.8912, 0.8483], ["Ba", 0.8125, 0.1265, 0.7992], ["Ba", 0.9771, 0.7191, 0.6888], ["O", 0.1358, 0.7318, 0.7249], ["Ba", 0.7141, 0.2126, 0.929], ["Ga", 0.5083, 0.3368, 0.9542], ["O", 0.1756, 0.616, 0.6201], ["Ga", 0.6564, 0.5014, 0.5889], ["Ba", 0.7516, 0.95, 0.8756], ["O", 0.3374, 0.6609, 0.9679], ["Ga", 0.2978, 0.2078, 0.7015], ["O", 0.8269, 0.6693, 0.967], ["Ba", 0.1569, 0.1457, 0.926], ["Ga", 0.0239, 0.8703, 0.8758], ["O", 0.3407, 0.1778, 0.9662], ["Ba", 0.2288, 0.2127, 0.8425], ["O", 0.4895, 0.9961, 0.5754], ["O", 0.9749, 0.4967, 0.6659], ["O", 0.0131, 0.4962, 0.967], ["Ba", 0.0122, 0.7194, 0.6091], ["O", 0.1637, 0.3385, 0.5743], ["O", 0.025, 0.0015, 0.5761], ["O", 0.1888, 0.5516, 0.9185], ["Ga", 0.8323, 0.01, 0.9562], ["Ba", 0.2309, 0.2234, 0.6113], ["Ba", 0.823, 0.8485, 0.7527], ["O", 0.1362, 0.3789, 0.7621], ["O", 0.4953, 0.4901, 0.9683], ["Ba", 0.443, 0.0501, 0.6645], ["O", 0.0292, 0.0434, 0.8756], ["O", 0.9955, 0.0065, 0.9671], ["O", 0.5614, 0.0541, 0.825], ["Ga", 0.3282, 0.9996, 0.5875], ["O", 0.7936, 0.4805, 0.7139], ["O", 0.6863, 0.4989, 0.6242], ["Ba", 0.6126, 0.1608, 0.7393], ["O", 0.6714, 0.8488, 0.9692], ["Ga", 0.125, 0.4834, 0.6474], ["O", 0.6482, 0.9859, 0.6418], ["Ba", 0.2827, 0.5792, 0.7119], ["O", 0.3527, 0.1562, 0.7983], ["O", 0.5541, 0.2915, 0.843], ["O", 0.7019, 0.1998, 0.6888], ["Ga", 0.1821, 0.4426, 0.7976], ["Ba", 0.1805, 0.8712, 0.7972], ["Ga", 0.6489, 0.532, 0.72], ["O", 0.8413, 0.108, 0.747], ["O", 0.4649, 0.013, 0.8819], ["Ba", 0.447, 0.7799, 0.8028], ["O", 0.6687, 0.3388, 0.9682], ["Ba", 0.5131, 0.491, 0.6605], ["O", 0.1786, 0.8341, 0.5726], ["Ga", 0.5336, 0.2024, 0.809], ["O", 0.5223, 0.022, 0.9668], ["O", 0.3199, 0.2148, 0.6658], ["Ga", 0.279, 0.8721, 0.8729], ["Ga", 0.3179, 0.891, 0.7282], ["O", 0.3983, 0.9153, 0.7615], ["O", 0.6523, 0.8241, 0.5758], ["O", 0.1423, 0.1866, 0.7215], ["Ba", 0.3628, 0.329, 0.7626], ["O", 0.1619, 0.8763, 0.9013], ["O", 0.1404, 0.5898, 0.8025], ["Ba", 0.3702, 0.8594, 0.9338], ["O", 0.663, 0.3427, 0.5745], ["O", 0.9295, 0.7345, 0.781], ["Ba", 0.0266, 0.456, 0.853], ["O", 0.5459, 0.3623, 0.9192], ["Ga", 0.1391, 0.4819, 0.5913], ["Ba", 0.6451, 0.6789, 0.9345], ["O", 0.0025, 0.3812, 0.7153], ["O", 0.2847, 0.4134, 0.8764], ["O", 0.7199, 0.6971, 0.6987], ["O", 0.06, 0.2919, 0.8199], ["O", 0.1695, 0.828, 0.9659], ["O", 0.0516, 0.3331, 0.6228], ["Ba", 0.4532, 0.7914, 0.6098], ["O", 0.4567, 0.3968, 0.7108], ["O", 0.9899, 0.4966, 0.5752], ["O", 0.8405, 0.1737, 0.969]]}, "definitions": "The barrier for holes is the channel's valence edge less the insulator's, and that for electrons is the insulator's conduction edge less the channel's. By our own rule, the glass's valence edge passes over one filled level for every 20 anions, which in oxides usually puts it 0.2 to 0.7 eV under the highest, and with nitrogen can put it further. Its conduction edge passes over up to as many empty levels that are spread over fewer than ten atoms.", "run_times": ["r²SCAN and HSE06 on the channel's crystal (8 atoms): 8 s on 16 vCPUs (Intel Xeon).", "melt, quench and vibrations of the glass with PET-MAD, 6 runs (99 atoms): 1,330 to 1,946 s each on 4 vCPUs (AMD EPYC).", "r²SCAN relaxation of the glass in the DFT code, 6 runs (99 atoms): 360 to 731 s each on 16 vCPUs (Intel Xeon).", "levels of the glass in the DFT code, once with HSE06 and twice with dielectric-dependent PBE0, 6 runs (99 atoms): 467 to 1,939 s each on 16 vCPUs (Intel Xeon).", "melt and quench of the insulator on the channel with PET-MAD, 10 runs (279 atoms): 958 to 2,612 s each on 16 vCPUs (AMD EPYC).", "r²SCAN relaxation of the stack in the DFT code, 10 runs (375 atoms): 363 to 871 s each on 16 vCPUs (Intel Xeon)."]}